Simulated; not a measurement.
{"formula": "Dy", "space_group": "P6_3/mmc", "property": "relaxed structure and ground state", "method": {"name": "r²SCANh", "program": "our DFT code", "in_general": "The crystal is relaxed with density functional theory in our DFT code, a plane-wave PAW code, using r²SCANh, a hybrid of r²SCAN with a tenth of exact exchange, with spin. DFT starts from a learned potential's guess (PET-MAD or PET-OMat) where that lies near the starting structure, and from the starting structure too where the guess goes far. A few collinear magnetic orders are tried wherever a moment survives, and the relaxation keeps the starting symmetry unless such an order lowers it. All this is at 0 K, for perfectly ordered crystals, without zero-point energy, spin–orbit coupling, a Hubbard U or long-range dispersion forces. Here r²SCAN relaxes each crystal first and searches its magnetic orders. r²SCANh then relaxes it again on a coarser k-mesh, and its energy is corrected to the usual mesh by the change that r²SCAN shows between the two. That leaves an error of about 2 meV per atom in an insulator, and up to 20 in a metal. Where both functionals give a crystal no moments and a gap of over 0.15 eV, and r²SCAN shows that the coarser mesh displaces its structure, that is corrected in the same way.", "caveats": ["In a magnetic alloy or element, r²SCANh has several states of the d orbitals, and one of lower symmetry may lie below this one. In our tests in HSE06 one did in four of eight such metals, by 0.04 to 0.21 eV per atom. Opposed spins can themselves lower the symmetry and reach such a state, so the difference between the two orders may be off by as much.", "Holding 4f in the core can leave false steps in formation energy against La and Lu, which keep it in the valence. We haven't measured them in r²SCANh. A frozen 4f shell overstates the lanthanides' contraction. In our r²SCAN tests against measured cells, insulators' volumes were typically 2% too large with Pr or Nd and 1 to 2% too small with Dy to Tm, against 0.5% too large with Y, La or Lu.", "Our PAW files hold the 4f electrons of Dy in the core, as those of a trivalent ion, so its 4f moments and levels are left out unless a method treats that shell by name."]}, "notes": ["Dy is calculated as trivalent, with its 4f electrons held in the core, so their moment and levels are left out. Its PAW file is pslibrary's, regenerated by Quantum ESPRESSO 7.5's atomic code with an added f projector that was set by agreement with VASP.", "Holding 4f in the core can leave false steps in formation energy against La and Lu, which keep it in the valence. We haven't measured them in r²SCANh. A frozen 4f shell overstates the lanthanides' contraction. In our r²SCAN tests against measured cells, insulators' volumes were typically 2% too large with Pr or Nd and 1 to 2% too small with Dy to Tm, against 0.5% too large with Y, La or Lu.", "In a magnetic alloy or element, r²SCANh has several states of the d orbitals, and one of lower symmetry may lie below this one. In our tests in HSE06 one did in four of eight such metals, by 0.04 to 0.21 eV per atom. Opposed spins can themselves lower the symmetry and reach such a state, so the difference between the two orders may be off by as much.", "r²SCANh began from r²SCAN's result, and ran on a coarser k-mesh. Its energy is corrected to the usual mesh by the change that r²SCAN shows between the two, which in a metal leaves it uncertain by 5 to 20 meV per atom."], "structure": {"cell": {"a": 3.609, "c": 5.79}, "sites": [["Dy", "2c", "1/3", "2/3", 0.25]], "relaxed_in": "r²SCANh", "starting_structure": "a measured one from the Crystallography Open Database", "before_relaxation": {"space_group": "P6_3/mmc", "cell": {"a": 3.59, "c": 5.647}, "sites": [["Dy", "2c", "1/3", "2/3", 0.25]]}}, "values": {"volume_Å3_per_atom": 32.65, "density_g_per_cm3": 8.26, "formation_energy_eV_per_atom": 0.0, "band_gap_eV": 0.0, "magnetic_order_without_4f_moments": "ferromagnetic", "net_spin_moment_without_4f_moments_μB_per_formula_unit": 0.67, "largest_atomic_spin_moment_without_4f_moments_μB": 0.39}, "measured": ["Measured at an unlisted temperature: a = 3.590 Å and c = 5.647 Å (Spedding et al., Acta Crystallographica, 1956; COD 9010993). The relaxed volume is 3.6% larger."], "notes_on_the_results": {"notes": ["Relaxed Dy: space group P6_3/mmc, 2 atoms in the primitive cell, 32.65 Å³ per atom, 8.26 g/cm³", "Neighbours: Dy has 12 Dy (6 at 3.57 and 6 at 3.61 Å) [anticuboctahedron].", "Formation energy: 0.000 eV per atom, from hcp Dy (space group P6_3/mmc, with weak ferromagnetic 5d moments in r²SCANh).", "Magnetism: undecided, since its best parallel and opposed orders are too close to rank. The results here are for the one that is ferromagnetic, with a net moment of 0.67 μB per formula unit (μ₀M = 0.238 T). The moments within atomic spheres, whose radii are about 0.4 of each atom's shortest bond and so grow with it, are Dy 0.39 μB. Dy's 4f moment is left out, since its 4f electrons are held in the core. r²SCAN searched the magnetic orders from seven collinear starts, and its best with opposed spins was then relaxed in r²SCANh too. In r²SCANh that lies 8.0 meV per Dy above parallel spins, give or take 20 on these k-meshes, which is too little to rank them. In r²SCAN itself, the best order with opposed spins lies 1.2 meV per Dy above parallel spins.", "r²SCAN had relaxed the crystal to 32.26 Å³ per atom.", "Band gap (r²SCANh): none, so it is a metal."]}, "run_times": {"this_calculation": ["Our DFT code, r²SCAN single point (2 atoms, 196 k-points, spin-polarised): 14 s on 4 vCPUs (AMD EPYC).", "Our DFT code, r²SCAN single point, 17 runs: from 1 s (2 atoms, 1,152 k-points, light settings) to 3.9 min (4 atoms, 576 k-points, spin-polarised, light settings) on 16 vCPUs (Intel Xeon), summing to 13 min.", "Our DFT code, r²SCAN relaxation, 7 runs (spin-polarised): from 27 s (2 atoms, 4,332 k-points, 3 steps) to 77 s (4 atoms, 2,166 k-points, 6 steps) on 16 vCPUs (Intel Xeon), summing to 5.5 min.", "Our DFT code, r²SCANh single point, 4 runs (spin-polarised): from 6.7 min (2 atoms, 968 k-points) to 11 min (4 atoms, 484 k-points) on 16 vCPUs (Intel Xeon), summing to 34 min.", "Our DFT code, r²SCANh relaxation, 2 runs (spin-polarised): 18 min (2 atoms, 968 k-points, 3 steps) and 34 min (4 atoms, 484 k-points, 4 steps) on 16 vCPUs (Intel Xeon).", "Together these used 28 vCPU-hours."]}}